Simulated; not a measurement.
{"formula": "C8H7BaNO5", "space_group": "P-1", "property": "spin–orbit splittings at the band edges", "method": {"name": "r²SCAN with spin–orbit coupling", "program": "dft", "known_error": "In our tests on 11 semiconductors with no atom heavier than tellurium, r²SCAN's split-off energies were typically 5% under the measured ones (in Carrier and Wei, arXiv:cond-mat/0403409), while its gaps are usually too narrow, and its spin splittings have had only one test against measurement (Sakano et al., arXiv:1205.3005)."}, "notes": ["The bands, and so the gap, were made self-consistent with spin–orbit coupling, with no atom moved.", "The crystal has an inversion, which with time reversal keeps every level twofold, so no band's spins are split.", "Coordinates of k are in the reciprocal axes of the conventional cell.", "The remaining notes are on the crystal's structure and ground state.", "The gap in r²SCAN+rVV10 is typically 20 to 30% too narrow, by our tests."], "structure": {"cell": {"a": 7.531, "b": 7.895, "c": 8.303, "alpha": 79.67, "beta": 65.43, "gamma": 84.99}, "sites": [["Ba", "2i", 0.0456, 0.1001, 0.2136], ["C", "2i", 0.2032, 0.7262, 0.3374], ["C", "2i", 0.2418, 0.4801, 0.5582], ["C", "2i", 0.2542, 0.2337, 0.792], ["C", "2i", 0.2578, 0.5427, 0.3851], ["C", "2i", 0.2818, 0.3071, 0.6038], ["C", "2i", 0.3246, 0.435, 0.2552], ["C", "2i", 0.344, 0.1989, 0.4748], ["C", "2i", 0.3744, 0.2631, 0.2971], ["O", "2i", 0.1449, 0.8236, 0.4555], ["O", "2i", 0.1743, 0.6667, 0.9074], ["O", "2i", 0.2151, 0.0737, 0.8433], ["O", "2i", 0.2164, 0.778, 0.1795], ["O", "2i", 0.2681, 0.3279, 0.8927], ["N", "2i", 0.4387, 0.154, 0.1686], ["H", "2i", 0.21, 0.545, 0.9001], ["H", "2i", 0.1965, 0.5653, 0.6567], ["H", "2i", 0.1906, 0.6926, 1.0113], ["H", "2i", 0.3425, 0.4855, 0.1192], ["H", "2i", 0.3731, 0.0637, 0.5108], ["H", "2i", 0.4674, 0.94, 0.8125], ["H", "2i", 0.4987, 0.7835, 0.9594]], "relaxed_in": "r²SCAN+rVV10", "starting_structure": "a measured one from the Crystallography Open Database"}, "values": {"r²SCAN_gap_without_the_coupling_eV": 2.99, "r²SCAN_gap_with_the_coupling_eV": 2.99, "valence_top_at": "near k = (0.42, 0.33, 0.58)", "conduction_bottom_at": "zone-boundary point k = (0, 0, 0.5)", "valence_spin_splitting_meV": 0, "valence_spin_splitting_coefficient_α_eV_Å": 0, "conduction_spin_splitting_meV": 0, "conduction_spin_splitting_coefficient_α_eV_Å": 0}, "ground_state": {"method": "r²SCAN+rVV10", "program": "dft", "energy_above_hull_meV_per_atom": 126, "magnetic_order": "none"}, "notes_on_the_results": {"notes": ["Without the coupling, neither edge is a threefold level that lies clear of the other bands, so no split-off energy is given."]}, "run_times": {"this_property": ["r²SCAN single point, 2 runs (44 atoms): 10 s (3×3×3 k-mesh) and 17 s (96 k-points) on 16 vCPUs (AMD EPYC).", "r²SCAN single point with band energies, 3 runs (44 atoms, 3×3×3 k-mesh): from 11 s (bands at 15 k-points) to 38 s (bands at 67 k-points) on 16 vCPUs (AMD EPYC), summing to 75 s.", "r²SCAN+SOC single point with band energies (44 atoms, 3×3×3 k-mesh, with a search for the band edges over many further k-points): 31 s on 16 vCPUs (AMD EPYC).", "Together these used 35 vCPU-minutes."]}}